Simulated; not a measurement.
{"title": "A matched pair for the selective deposition of Ru: RuCp₂, with pyridine as the inhibitor, on TiN(100) and on Si₃N₄", "precursor": "RuCp₂ [bis(cyclopentadienyl)ruthenium]", "inhibitor": "pyridine", "co-reactant": "H₂ [hydrogen]", "series": ["Selective deposition: each precursor, after pyridine, on two surfaces. The first is bare TiN(100), and the second is amorphous Si₃N₄ with 4.3 NH₂ and 4.3 NH per nm²", "Selective deposition: RuCp₂ [bis(cyclopentadienyl)ruthenium], after each inhibitor, on two surfaces. The first is bare TiN(100), and the second is amorphous Si₃N₄ with 4.3 NH₂ and 4.3 NH per nm²"], "method": "Plane-wave PAW DFT, on periodic slabs. Learned potentials quenched any glass and proposed the poses and paths, and r²SCAN+rVV10 refined the lowest, so it gives the structures, bond lengths and charges. The other functionals' energies are single points on those structures, with hybrids only where the slab has a gap. A lower pose or path may exist, and only a few sorts of first reaction were searched. On a layer those were up to three sorts at what is left of the surface, and one attack on the inhibitor.", "known_errors": "Such calculations failed our test of whether they predict a measured selectivity. A kinetic rule, which we fixed beforehand, turned their energies into a call of growth on one surface, on the other, or with no selectivity. It was right for 22 of 50 published cases (44%), where always saying “no selectivity” is right for 25. Of the 25 selective cases it got 6 and had 3 backwards, and it called 9 of the other 25 selective. Where all the functionals agreed it was right for 19 of 38. On 24 further cases it got 11, as does that same guess. This tests the slabs, the energies and that rule together, and says nothing of any one energy's accuracy. The simpler comparisons of rates that are given here weren't tested themselves, and neither they nor the methods' agreement should be read as a forecast of whether or where a film grows. Each surface is one small, ideal patch, which is taken to stay as it is. A rate is that of the most reactive site that was found, however scarce, so a face with few such sites can seem as reactive as one with many. Steps, grain boundaries, dirt, later reactions, the precursor's decomposition in the gas and the growth of nuclei are left out, so a ratio of first steps' rates isn't a film's selectivity. This method's transition states missed our check against measurements: r²SCAN+rVV10 put 18 of 19, mostly of small molecules on silicon and metals, lower against the gas than experiments do, and was off by 0.38 eV on average (76% of their mean size, or 3.7 decades in a rate at 250 °C), and rev-vdW-DF2 by 0.30 eV (59%). A second check judged r²SCAN+rVV10's mean errors by pass marks that we fixed beforehand. Its measurements are mostly of small molecules, and its desorptions mostly of weakly bound ones, near 200 K. The 55 free-energy barriers to desorption from metals were 22% off, mostly too high, which passes, but is no better than guessing one value for all (rev-vdW-DF2 was 30% off, mostly too low, and misses). Without Au and Ag r²SCAN+rVV10's error is 32%, which would miss. The 31 on bare oxides and graphite were 18% off, which passes (rev-vdW-DF2 was 29% off, and misses). The 20 prefactors of desorption were 1.5 decades off, mostly too high, which only just passes, but is no better than guessing one value for all. The 16 free-energy barriers to a first reaction on metals were 26% off, mostly too low, which misses (rev-vdW-DF2 was 26% off, mostly too low, and misses). The 14 free-energy barriers to a layer's decomposition on metals were 51% off, mostly too high, which misses, and is no better than guessing one value for all (rev-vdW-DF2 was 50% off, and misses). The worst was four times too high, in a perfect layer that left its fragments no free site, and 3 more layers gave no value. The 10 chances that a precursor reacts at a collision were 4.2 decades off, too high in 8, which misses, and is no better than guessing one value for all (rev-vdW-DF2 was 4.0 decades off, too high in 8, and misses). About half of those references are our estimates from the dose that saturates a face, whereas the calculation is for its best site. The 12 chances that H₂ or CH₄ reacts at a collision with a metal were 1.6 decades off, too high in 12, which passes (rev-vdW-DF2 was 1.0 decades off, too high in 10, and passes). The 43 full layers' densities were 27% off, which misses. On metals the outcome was right for 42 of 43 molecules that react on heating, and 18 of 27 that leave whole, which misses. Another 5 of its slowest cases hadn't ended. No rate was checked for a precursor of Mo, Ru or Hf, on a native oxide, or for any precursor on a layer. The Si₃N₄ slab isn't in its lowest form. The values here count from the slab as it was prepared, unless they say otherwise.", "definitions": "Energies are electronic ones, in eV, with no zero-point term. A binding energy, a top and a reaction energy count from the surface and the molecule apart, and are negative where they lie lower. A reaction's top is its highest saddle, or what stands in for one, and its products may lie higher still. Its barrier is that top above the whole molecule's bound state, as it's given. No barrier was searched between that state and the gas or a path's start, so the desorption barrier is taken as the binding's size. A reaction's values are those of the site where its path was followed, and its product may lie lower at another. A table of the fastest reaction's rates takes each method's own fastest at each temperature. But on a layer each reaction's way in from the gas was followed too, and gives the top where it's the harder step. A layer's loss counts from the intact layer, with any co-reactant apart. It's that of one of the better-held molecules, so a weaker one may go sooner, and the last ones later. A method that has no value for it is given r²SCAN+rVV10's in the fates. Those and the uptakes are a freshly dosed layer's, before any co-reactant. A star marks what is bound to the surface, and ·H a molecule or ligand that has taken up a hydrogen.", "rates": {"about": "Rates are by transition-state theory, from each named method's energies on r²SCAN+rVV10's structures, with a value for each temperature. The spread is the range of the methods' logarithms. rev-vdW-DF2 and optB88-vdW are close kin, so their agreement shows little. Gases are ideal, with their translation, rigid rotation, symmetry number and spin. Calculated vibrations are r²SCAN+rVV10's harmonic ones, of the whole molecule and of the surface's light atoms that it engages. A small imaginary one counts as real, and any under 50 cm⁻¹ is raised to that. Estimated vibrations come from a rule of ours, which turns a gas's rigid motions into soft vibrations and is fitted to calculated ones, so their prefactors are only typical ones. On 919 calculated states, most of them outside that fit, it misses the free energy's thermal part by 12% on average (about 13-fold in a rate at 280 °C), and by far more with bulky ligands, so it's shifted to match a like calculated state where there is one. For a bulky precursor that is bonded or reacting on an insulator's layer, that shift instead comes from fits of ours to how tightly its structure is held, made on about 4,000 calculated states. With each face left out in turn, they miss those states' thermal part by 5% on average (about threefold in a rate at 250 °C). They're less sure in the most crowded states, and at a top that is no saddle. On a conductor's layer the same fits are used, and are less sure, since they were made on insulators. They're corrected there by half of their mean miss on the clean face, for that precursor or else for others. Every site is taken to cover 0.2 nm², to match the calculated one, to ignore its neighbours and to trap each molecule that strikes it while it's empty. Desorption follows from that by detailed balance. “At once” marks a constant over kT/h, about 10¹³ s⁻¹, where this theory fails and no spread is given. A reaction's rate is how fast an unreacted site is converted for good, if that were its only reaction. A product can fall back until its by-product leaves, or until a further step uses it up, which is assumed to take a second. Only the time that a site spends unreacted is counted, so a rate can exceed that step's. A layer's group that leaves as a molecule counts as lost only once it's in the gas. An H atom that splits off an arriving molecule on a metal is assumed not to return. The rate includes the wait for a molecule, so it can't exceed the collisions, and methods that all reach that limit may still differ on the barrier. Tunnelling, other conformers and a weakly bound molecule's free gliding are left out, so the spread isn't the whole error. These are single steps on an ideal face, and not rates of growth.", "celsius": [150, 250, 350], "pressures_Pa": {"precursor": 10, "inhibitor": 100, "co-reactant": 100}}, "surfaces": {"TiN(100)": {"is": "bare TiN(100)", "work_function_eV": {"r²SCAN+rVV10": 2.79}}, "Si₃N₄": {"is": "amorphous Si₃N₄ with 4.3 NH₂ and 4.3 NH per nm²", "note": "This is one patch of 1.2 nm² of one glass, whose sites differ from each other and from other patches'. Its top has tetrahedra that share an edge, which may be unusually reactive.", "slab's_band_edges_from_the_vacuum_eV": {"r²SCAN+rVV10": {"highest_filled": -4.53, "lowest_empty": -0.76}, "HSE06-D3(BJ)": {"highest_filled": -5.15, "lowest_empty": -0.75}}}}, "precursor_on_the_clean_surfaces": {"Si₃N₄": {"cell": "1.16 nm², 105 atoms before the gas, 1×1 k-points and 510 eV", "whole_molecule": {"held_by": "no bond or hydrogen bond, going by distances", "shortest_distances_Å": {"its Ru to the face's H": 2.95}, "bader_charge_of_the_bound_molecule_e": 0.0, "binding_energy_eV": {"r²SCAN+rVV10": -0.82, "rev-vdW-DF2": -0.7, "optB88-vdW": -0.9, "HSE06-D3(BJ)": -0.89, "ωB97M-V": -0.9, "spread": "0.20 eV (24%)"}, "vibrations": "calculated", "desorption": {"log10_prefactor_per_second_at_250_C": 16.5, "log10_rate_constant_per_second": {"r²SCAN+rVV10": [8.2, 9.8, 10.9], "rev-vdW-DF2": [9.6, 10.9, 11.8], "optB88-vdW": [7.2, 9.0, 10.2], "HSE06-D3(BJ)": [7.3, 9.1, 10.2], "ωB97M-V": [7.2, 9.0, 10.2], "spread": [2.4, 1.9, 1.6]}}}, "fastest_reaction_by_r²SCAN+rVV10_at_250_C": {"equation": "N–H* + RuCp₂ → N–Ru(C₅H₅)* + CpH", "sort": "exchange of its C₅H₅ with the face's N–H", "lengths_at_its_top_Å": {"H–C, forming": 1.27, "Ru–N, forming": 2.16}, "reaction_energy_with_the_by_product_in_the_gas_eV": {"r²SCAN+rVV10": 1.96, "rev-vdW-DF2": 1.85, "optB88-vdW": 1.65, "HSE06-D3(BJ)": 1.93, "ωB97M-V": 2.05, "spread": "0.40 eV (20%)"}, "desorption_barrier_of_the_by_product_eV": {"r²SCAN+rVV10": 0.98, "rev-vdW-DF2": 0.87, "optB88-vdW": 0.92, "HSE06-D3(BJ)": 0.82, "ωB97M-V": 0.84, "spread": "0.16 eV (16%)"}, "vibrations": "calculated", "log10_prefactor_per_second_at_250_C": 12.0}}}, "inhibitor_on_the_clean_surfaces": {"TiN(100)": {"cell": "1.16 nm², 104 atoms before the gas, 3×3 k-points and 510 eV", "whole_molecule": {"held_by": "1 bond between its N and the face's Ti and 1 bond between its C and the face's Ti", "shortest_distances_Å": {"its N to the face's Ti": 2.06, "its C to the face's Ti": 2.26}, "its_most_stretched_bond": "C–C, by 6%", "bader_charge_of_the_bound_molecule_e": -1.06, "binding_energy_eV": {"r²SCAN+rVV10": -1.34, "rev-vdW-DF2": -0.94, "optB88-vdW": -1.07, "spread": "0.40 eV (30%)"}, "vibrations": "calculated", "desorption": {"log10_prefactor_per_second_at_250_C": 18.2, "log10_rate_constant_per_second": {"r²SCAN+rVV10": [2.6, 5.6, 7.6], "rev-vdW-DF2": [7.4, 9.5, 10.9], "optB88-vdW": [5.8, 8.2, 9.8], "spread": [4.8, 3.9, 3.3]}}}, "fastest_reaction_by_r²SCAN+rVV10_at_250_C": {"equation": "pyridine → C₅H₄N* + H*, by C–H scission, on the face's metal atoms", "doubts": ["Some of these results are doubtful; see the notes after them."], "sort": "scission of one of its C–H bonds on the face's metal atoms", "lengths_at_its_top_Å": {"C–H, parting": 1.75}, "bader_charge_of_the_gas's_atoms_at_its_end_e": -1.12, "reaction_energy_eV": {"r²SCAN+rVV10": -0.69, "rev-vdW-DF2": -0.35, "optB88-vdW": -0.56, "spread": "0.34 eV (49%)"}, "vibrations": "calculated", "log10_prefactor_per_second_at_250_C": 14.2, "notes_on_the_results": {"doubts": ["By r²SCAN+rVV10 at 250 °C its H could return within a second, so its rate holds only if that H is carried off."]}}, "other_reactions": [{"equation": "pyridine → C₅H₄N* + H*, by C–H scission, with the H going to the face's N", "r²SCAN+rVV10": {"reaction_energy_eV": -0.17}, "notes_on_the_results": {"doubts": ["At 250 °C its product mostly falls back."]}}]}, "Si₃N₄": {"cell": "1.16 nm², 105 atoms before the gas, 1×1 k-points and 510 eV", "whole_molecule": {"held_by": "1 bond between its N and the face's Si", "shortest_distances_Å": {"its N to the face's Si": 2.22}, "bader_charge_of_the_bound_molecule_e": 0.0, "binding_energy_eV": {"r²SCAN+rVV10": -0.68, "rev-vdW-DF2": -0.63, "optB88-vdW": -0.75, "HSE06-D3(BJ)": -0.72, "ωB97M-V": -0.72, "spread": "0.12 eV (18%)"}, "vibrations": "calculated", "desorption": {"log10_prefactor_per_second_at_250_C": 17.0, "log10_rate_constant_per_second": {"r²SCAN+rVV10": [10.3, 11.6, 12.4], "rev-vdW-DF2": [10.9, 12.1, 12.9], "optB88-vdW": [9.5, 10.9, 11.9], "HSE06-D3(BJ)": [9.8, 11.2, 12.1], "ωB97M-V": [9.8, 11.2, 12.1], "spread": [1.4, 1.2, 1.0]}}}, "reactions": "None was found, of the sorts that are searched."}}, "inhibitor_layers": {"TiN(100)": {"form": "a layer of C₅H₄N from pyridine, held by C–Ti and N–Ti bonds (pyridine → C₅H₄N* + ½ H₂)", "doubts": ["Some of these results are doubtful; see the notes after them."], "molecules_in_the_cell": 8, "molecules_per_nm2": 4.5, "height_Å": 5.4, "bonds_to_the_face": {"C–Ti": {"for_each_molecule": 1.0, "mean_Å": 2.22}, "N–Ti": {"for_each_molecule": 1.0, "mean_Å": 2.19}}, "share_of_the_face_hidden_from_above": 0.89, "widest_opening_from_above_Å": 1.6, "widest_opening_with_one_missing_Å": 2.1, "energy_of_adding_the_first_eV": {"r²SCAN+rVV10": -0.8, "rev-vdW-DF2": -0.61, "optB88-vdW": -0.74, "spread": "0.19 eV (24%)"}, "loss_by_H₂": {"equation": "C₅H₄N* + H₂ → pyridine + H*", "reaction_energy_with_the_by_product_in_the_gas_eV": {"r²SCAN+rVV10": 0.79, "rev-vdW-DF2": 0.69, "optB88-vdW": 0.88, "spread": "0.19 eV (24%)"}, "vibrations": "calculated", "log10_rate_per_molecule_per_second": {"r²SCAN+rVV10": [-2.2, -1.1, -0.3], "rev-vdW-DF2": [-2.5, -1.3, -0.6], "optB88-vdW": [-3.0, -1.7, -0.9], "spread": [0.8, 0.6, 0.6]}}, "notes_on_the_results": {"doubts": ["The program warned of the cell with 1 molecule (density in vacuum).", "The program warned of the cell with 2 molecules (density in vacuum).", "The program warned of the cell with 3 molecules (density in vacuum).", "The program warned of the cell with 4 molecules (density in vacuum).", "The program warned of the cell with 5 molecules (density in vacuum).", "The program warned of the cell with 6 molecules (density in vacuum).", "The program warned of the cell with 7 molecules (density in vacuum).", "The program warned of the cell with 8 molecules (density in vacuum).", "The program warned of the cell with 9 molecules (density in vacuum).", "The program warned of the layer with a hole (density in vacuum)."]}}, "Si₃N₄": {"no_layer": "No layer was built, since by r²SCAN+rVV10 the whole molecule leaves within a second even at 100 °C, and no reaction that was found would leave a lasting product within an hour at 1 kPa and up to 400 °C."}}, "precursor_on_a_full_layer": {"TiN(100)": {"cell": "1.78 nm², with 240 atoms in the slab and its layer, 2×2 k-points and a cutoff of 510 eV", "not_searched": ["The clean face's reaction RuCp₂ → Ru(C₅H₅)* + C₅H₅* wasn't searched here."], "whole_molecule": {"held_by": "no bond or hydrogen bond, going by distances", "shortest_distances_Å": {"its Ru to an inhibitor's H": 3.05}, "height_of_its_Ru_above_the_undisturbed_layer's_highest_heavy_atom_Å": 3.1, "bader_charge_of_the_bound_molecule_e": 0.02, "binding_energy_eV": {"r²SCAN+rVV10": -0.63, "rev-vdW-DF2": -0.54, "optB88-vdW": -0.74, "spread": "0.20 eV (32%)"}, "vibrations": "estimated", "desorption": {"log10_prefactor_per_second_at_250_C": 16.3, "log10_rate_constant_per_second": {"r²SCAN+rVV10": [10.2, 11.4, 12.1], "rev-vdW-DF2": [11.2, 12.2, 12.9], "optB88-vdW": [8.8, 10.3, 11.2], "spread": [2.4, 1.9, 1.7]}}}}}, "precursor_on_a_layer_with_one_molecule_missing": {"TiN(100)": {"cell": "1.78 nm², with 230 atoms in the slab and its layer, 2×2 k-points and a cutoff of 510 eV", "not_searched": ["The clean face's reaction RuCp₂ → Ru(C₅H₅)* + C₅H₅* wasn't searched here."], "whole_molecule": {"held_by": "no bond or hydrogen bond, going by distances", "shortest_distances_Å": {"its Ru to an inhibitor's H": 3.06}, "height_of_its_Ru_above_the_undisturbed_layer's_highest_heavy_atom_Å": 2.7, "bader_charge_of_the_bound_molecule_e": 0.01, "binding_energy_eV": {"r²SCAN+rVV10": -0.6, "rev-vdW-DF2": -0.5, "optB88-vdW": -0.72, "spread": "0.22 eV (37%)"}, "vibrations": "estimated", "desorption": {"log10_prefactor_per_second_at_250_C": 16.3, "log10_rate_constant_per_second": {"r²SCAN+rVV10": [10.5, 11.6, 12.4], "rev-vdW-DF2": [11.6, 12.5, "at once"], "optB88-vdW": [9.0, 10.4, 11.4], "spread": [2.6, 2.1, null]}}}, "fastest_reaction_by_r²SCAN+rVV10_at_250_C": {"equation": "RuCp₂ → C₁₀H₉Ru* + H*, by C–H scission, with the H going to the face's N", "doubts": ["Its way in between the inhibitors wasn't followed all the way from the gas, and may have a higher point.", "Some of these results are doubtful; see the notes after them."], "sort": "scission of one of its C–H bonds at the face's N", "lengths_at_its_top_Å": {"C–H, parting": 1.55, "H–N, forming": 1.26}, "reaction_energy_eV": {"r²SCAN+rVV10": 1.27, "rev-vdW-DF2": 1.6, "optB88-vdW": 1.32, "spread": "0.33 eV (26%)"}, "vibrations": "estimated", "log10_prefactor_per_second_at_250_C": 10.7, "notes_on_the_results": {"doubts": ["By r²SCAN+rVV10 at 250 °C its product mostly falls back, so its rate rests on the assumed further step, and would be higher if that is quicker.", "Its saddle wasn't followed down to the reactants and the products.", "The search moved inhibitors by up to 3.0 Å across the face, and the energies include that. No barrier to those moves was calculated, so the layer may block more than this shows.", "Other bonds changed too, or an inhibitor was pushed up, and the energies include that."]}}}}, "comparison": {"about": "These are calculated steps on ideal slabs, and no forecast of whether or where a film grows, even where the methods agree. A rule that we built on such steps called 22 of 50 published cases of selective deposition rightly (44%), where always saying “no selectivity” gets 25. What follows comes from the same states as the rates above. The precursor's uptake is how often an empty site gains it for at least a second. Where the bound molecule stays that long, every collision is assumed to count, less any that a calculated saddle before that state turns back. Otherwise it's the collisions times the chance of its likeliest reaction that leaves its central atom there. It has a range where a product can fall back or carry that atom off, or where the whole molecule, if it ignored its neighbours, would fill most sites but leaves within a second, as the further step that uses that state up takes a second or no time. Where r²SCAN+rVV10 has a by-product leave within that second, its calculated exit is the further step, and gives no range. By our own criterion the inhibitor stays where a lone molecule takes the layer's form within 100 s at 100 Pa, and then can't return to the gas within a second. A form that loses an H to a metal, or an acidic one to a bare metallic nitride's N or a metal's adsorbed O (whose hop to the metal is assumed), stays instead unless it's over 0.2 eV uphill in free energy, with that H adsorbed or gone as H₂ at 0.1 Pa, and always where we lack the H's energy. The layer is then taken to be complete, unless heat removes one of its molecules, or takes one over the top of a scission on a metal (other than a β hydrogen's), within a second, which may only thin it, and the precursor then has no rate. Nor has it where a form that wouldn't last crosses such a top, or loses one of two fragments other than H, sooner than it returns to the gas. Otherwise, where no form stays the surface is taken to be clean, though a few molecules may still break there, and where only another form does, whose layer wasn't calculated, the precursor has no rate. A layer is full by our own cut-off on what a further molecule gains, and a missing molecule's site is as it was before the inhibitor came. Further bonds, cross-links and reactions of a molecule's leftover ligands are left out, and only a few sorts of loss were searched. A form that has given off a by-product is assumed not to return, though on a hydroxylated oxide it might, by taking a neighbouring OH's proton.", "the_inhibitor's_fate": {"TiN(100)": {"note": "These leave out its decomposition, which has no calculated rate.", "r²SCAN+rVV10": ["stays unless it decomposes", "stays unless it decomposes", "stays unless it decomposes"], "rev-vdW-DF2": ["stays unless it decomposes", "stays unless it decomposes", "stays but may not fill its layer"], "optB88-vdW": ["stays unless it decomposes", "stays unless it decomposes", "stays unless it decomposes"]}, "Si₃N₄": {"r²SCAN+rVV10": ["doesn't stay", "doesn't stay", "doesn't stay"], "rev-vdW-DF2": ["doesn't stay", "doesn't stay", "doesn't stay"], "optB88-vdW": ["doesn't stay", "doesn't stay", "doesn't stay"], "HSE06-D3(BJ)": ["doesn't stay", "doesn't stay", "doesn't stay"], "ωB97M-V": ["doesn't stay", "doesn't stay", "doesn't stay"]}}, "log10_of_the_precursor's_uptake_on_TiN(100)_over_that_on_Si₃N₄": {"without the inhibitor": {"r²SCAN+rVV10": ["13.5 to 19.5", "11.1 to 16.0", "9.5 to 13.6"], "rev-vdW-DF2": ["12.0 to 16.9", "9.9 to 13.9", "8.4 to 11.8"], "optB88-vdW": ["10.8 to 15.2", "9.0 to 12.5", "7.7 to 10.7"], "spread": [4.3, 3.5, 2.9]}}, "at_250_C": {"the inhibitor": "By r²SCAN+rVV10, on TiN(100) the inhibitor stays unless it decomposes, and on Si₃N₄ it doesn't stay. On TiN(100) the layer's form lasts only if the H that it loses is carried off. On TiN(100) H₂ removes a better-held molecule of the layer in about 10^1 s (C₅H₄N* + H₂ → pyridine + H*, +0.8 eV). What that leaves can differ from the calculated gap. On TiN(100) no rate is given for the layer's loss by heat.", "without the inhibitor": "By r²SCAN+rVV10, on TiN(100) the precursor is taken up by reacting (RuCp₂ → C₁₀H₉Ru* + H*, by C–H scission, on the face's metal atoms), at about 10^-6 s⁻¹, or at about 10^-1 s⁻¹ if the product of another path (RuCp₂ → C₁₀H₉Ru* + H*, by C–H scission, with the H going to the face's N), which can fall back, is used up at once. On TiN(100) that holds only if the H that it loses doesn't return. On Si₃N₄ the precursor is taken up by reacting (N–H* + RuCp₂ → N–Ru(C₅H₅)* + CpH), at under 10^-10 s⁻¹. Its calculated uptake is at least tenfold faster on TiN(100) by all 3 methods."}}, "run_times": {"about": "Measured hours of all the calculations that this pair draws on, most of which other records share. A card is a GPU.", "programs": ["dft", "dft", "PET-MAD-S 1.6.0", "simple-dftd3 1.7"], "r²SCAN+rVV10": {"core_hours": 998.81, "card_hours": 0.4}, "rev-vdW-DF2": {"core_hours": 116.56}, "optB88-vdW": {"core_hours": 150.86}, "HSE06-D3(BJ)": {"core_hours": 0.19, "card_hours": 0.06}, "ωB97M-V": {"core_hours": 0.51, "card_hours": 0.11}, "searches, and other runs": {"core_hours": 584.84, "card_hours": 0.18}}}